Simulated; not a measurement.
{"formula": "Li2CdGeO4", "space_group": "Pmn2_1", "property": "lattice thermal conductivity", "of": {"temperature_K": 600}, "method": {"name": "the phonons' Boltzmann equation with three-phonon, four-phonon and isotope scattering, and wave-like tunnelling between branches, on forces from r²SCAN", "program": "The DFT code, phono3py 4.13 and FourPhonon 1.3, with our own scripts for the force constants", "known_error": "In our test of r²SCAN near 300 K on 7 crystals with such strongly damped phonons, it was typically a factor of 1.4 from the measured value, and mostly too low."}, "notes": ["The conductivity is a mean over directions, for the perfect lattice as it is at 0 K, whether or not that survives to this temperature.", "The force constants were fitted to the forces in 86 randomly displaced supercells, with Born charges found by perturbation theory with r²SCAN.", "The strongest bonds set the cubic forces' share, which says little of a loosely held atom.", "The carriers' medians are weighted by the heat that each mode carries, and that of the free path needn't be the product of the other two. These medians follow whichever modes still carry the heat, so more scattering can raise them.", "The carriers' speed along a direction is only its part that way, and the figures that name no direction are of the mean.", "Branches are counted from the lowest at each wavevector.", "The phonons' mesh has 441 wavevectors, and a listed mode's share of the heat is that of all its equivalent wavevectors together. The modes nearest Γ also stand for the longer waves that the mesh misses, so their shares, and those of the lowest frequencies, depend on the mesh.", "Tunnelling between branches is in the conductivity, and is left out of the shares of the heat and of the medians.", "An element's sites are numbered in the order in which the structure lists them.", "Wavevectors q are in the reciprocal axes of the conventional cell.", "The remaining notes are on the crystal's structure and ground state.", "The gap in r²SCAN is typically 20 to 30% too narrow, by our tests."], "caution": "Some of these results are doubtful; see the notes after them.", "structure": {"cell": {"a": 6.656, "b": 5.436, "c": 5.13}, "sites": [["Li", "4b", 0.25, 0.1705, 0], ["Cd", "2a", 0, 0.6834, 0.0039], ["Ge", "2a", 0, 0.3143, 0.4935], ["O", "2a", 0, 0.2957, 0.1507], ["O", "2a", 0, 0.6315, 0.5733], ["O", "4b", 0.2124, 0.1649, 0.6222]], "relaxed_in": "r²SCAN", "starting_structure": "a measured one from the Crystallography Open Database"}, "values": {"conductivity_W_per_m_K": 3.3, "conductivity_by_axis_W_per_m_K": {"a": 4.7, "b": 2.1, "c": 3.0}, "isotopically_pure_conductivity_W_per_m_K": 3.3, "conductivity_in_100_nm_grains_W_per_m_K": 2.5, "conductivity_by_axis_within_one_100_nm_grain_W_per_m_K": {"a": 3.7, "b": 1.6, "c": 2.2}, "frequency_below_which_heat_is_carried_in_100_nm_grains_cm-1": {"50%": 61, "90%": 241}, "percent_of_heat_by_the_lowest_three_branches_in_100_nm_grains": 60, "lattice_thermal_diffusivity_mm2_per_s": 0.99, "isochoric_heat_capacity_MJ_per_m3_K": 3.27, "heat_carriers": {"median_free_path_nm": 24, "median_speed_km_per_s": 2.4, "median_lifetime_ps": 8.1, "percent_of_heat_capacity_that_carries_half_the_heat": 0.55}, "heat_carriers_along_the_best_direction": {"median_speed_km_per_s": 2.2, "median_lifetime_ps": 5.8, "percent_of_heat_capacity_that_carries_half_the_heat": 0.63}, "heat_carriers_along_the_worst_direction": {"median_speed_km_per_s": 1.8, "median_lifetime_ps": 10.0, "percent_of_heat_capacity_that_carries_half_the_heat": 0.15}, "frequency_below_which_heat_is_carried_cm-1": {"50%": 53, "90%": 207}, "percent_of_heat_by_frequency_cm-1": {"0 to 50": 48, "50 to 100": 29, "100 to 150": 8, "150 to 200": 4, "200 to 250": 3, "250 to 300": 2, "over 300": 5}, "percent_of_heat_by_branch": {"1": 23, "2": 27, "3": 19, "4": 2, "5": 8, "6": 5, "7 to 48": 15}, "modes_that_carry_the_most_heat": [{"branch": 3, "at": "q = (1/7, 0, 0)", "equivalent_wavevectors": 2, "frequency_cm-1": 43, "speed_km_per_s": 5.8, "lifetime_ps": 23, "percent_of_heat": 4.6}, {"branch": 3, "at": "q = (1/7, 0, 1/9)", "equivalent_wavevectors": 4, "frequency_cm-1": 56, "speed_km_per_s": 5.3, "lifetime_ps": 10, "percent_of_heat": 3.1}, {"branch": 2, "at": "q = (0, 0, 1/9)", "equivalent_wavevectors": 2, "frequency_cm-1": 20, "speed_km_per_s": 2.7, "lifetime_ps": 66, "percent_of_heat": 2.9}, {"branch": 2, "at": "q = (1/7, 1/7, 1/9)", "equivalent_wavevectors": 8, "frequency_cm-1": 35, "speed_km_per_s": 2.7, "lifetime_ps": 17, "percent_of_heat": 2.6}, {"branch": 1, "at": "q = (1/7, 0, 0)", "equivalent_wavevectors": 2, "frequency_cm-1": 21, "speed_km_per_s": 2.9, "lifetime_ps": 52, "percent_of_heat": 2.5}, {"branch": 2, "at": "q = (1/7, 0, 1/9)", "equivalent_wavevectors": 4, "frequency_cm-1": 30, "speed_km_per_s": 3.5, "lifetime_ps": 19, "percent_of_heat": 2.4}, {"branch": 2, "at": "q = (0, 1/7, 0)", "equivalent_wavevectors": 2, "frequency_cm-1": 28, "speed_km_per_s": 3.0, "lifetime_ps": 36, "percent_of_heat": 2.4}, {"branch": 3, "at": "q = (1/7, 1/7, 1/9)", "equivalent_wavevectors": 8, "frequency_cm-1": 67, "speed_km_per_s": 4.3, "lifetime_ps": 5.8, "percent_of_heat": 2.2}], "heat_capacity_weighted_anharmonic_linewidth_percent_of_frequency": 4.5, "cubic_forces_at_classical_thermal_displacements_percent_of_harmonic": 26, "four_phonon_percent_of_heat_carrying_phonons_scattering": 12, "tunnelling_percent_of_conductivity": 13}, "ground_state": {"method": "r²SCAN", "program": "dft", "energy_above_hull_meV_per_atom": 0, "magnetic_order": "none"}, "notes_on_the_results": {"notes": ["The conductivity would be 12% higher without four-phonon scattering, and unchanged in the relaxation-time approximation.", "Our own correction for the longest sound waves, which phono3py's mesh samples poorly, gives 14% of the conductivity.", "The grains' walls are taken to scatter every phonon. The conductivity in grains includes 0.42 W/(m K) of tunnelling, which was calculated again with the walls' scattering added to the modes' widths. The values by axis within one grain include tunnelling.", "Tunnelling isn't calculated again for the mean values without four-phonon scattering and with one isotope of each element, but is held at 0.42 W/(m K).", "By the fitted force constants, the lowest optical mode at Γ is 72 cm⁻¹, moving the atoms mostly along a, with 73% of its kinetic energy on Cd, 14% on Ge and 13% on O (13% on O3); and the lowest mode of the waves that double the cell, at q = (0, 1/2, 0), is 56 cm⁻¹, moving the atoms mostly along c, with 62% of its kinetic energy on Cd, 20% on Ge and 16% on O. A mode can be low because its atoms are heavy, so these shares needn't show which atom is held most loosely.", "At 600 K its phonons are strongly damped. Heat then also shifts their frequencies, which is left out, and can change the value by a third or more.", "A separate calculation of its harmonic spectrum, by frozen waves, found no imaginary mode at its own wavevectors."]}, "run_times": {"this_property": ["Drawing of randomly displaced supercells: 3 s on 4 vCPUs (AMD EPYC).", "r²SCAN single point, 87 runs: from 8 s (48 atoms, 6 k-points) to 2.6 min (80 atoms, 2×2×2 k-mesh) on 4 vCPUs, summing to 46 min.", "r²SCAN single point, 3 runs (80 atoms): from 9 s (6 k-points) to 17 s (8 k-points) on 16 vCPUs (AMD EPYC), summing to 38 s.", "r²SCAN DFPT permittivity and Born charges with their ground state (16 atoms, 54 k-points, further k-points of its own for the field's response): 42 s on 4 vCPUs (Intel Xeon 6975P-C).", "phono3py and FourPhonon, phonon Boltzmann transport with three-phonon scattering and randomly sampled four-phonon processes, after a fit of force constants to given forces (16 atoms, 441 three-phonon q-points): 3.4 min on 16 vCPUs (Intel Xeon).", "Together these used 4.2 vCPU-hours."]}}